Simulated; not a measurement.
{"formula": "Ba3CaNb2O9", "space_group": "P-3m1", "property": "surface energy and band edges", "of": {"face": "(0 0 0 1)", "termination": "half a plane of Ca, with Ba at 1.26 Å beneath it as cut"}, "method": {"name": "r²SCAN on a slab, with HSE06 for the band edges that are marked so", "program": "dft", "known_error": "In our tests on ten faces, ionisation energies were on average 0.4 eV off in HSE06 and 0.8 in r²SCAN, and up to 1.1 and 1.7 too low (MgO), and seven faces' affinities 0.3 and 0.4 eV off on average, and up to 0.9 and 1.2; the surface energy is untested."}, "notes": ["The cut leaves half of one plane on each side, and a face that ends in a whole plane can have very different values.", "The cut breaks 19.8 Ba–O (3.08 Å) and 9.9 Ca–O (2.27 Å) bonds per nm², for the two new faces together.", "The slab is bare and stoichiometric. A learned potential (PET-OMat) chose its cut and starting positions, from which r²SCAN relaxed it, with its middle held. A reconstruction may have been missed.", "The remaining notes are on the crystal's structure and ground state.", "In a wide-gap oxide of Ti, V, Nb, Ta, Mo or W, the gap in r²SCAN is typically 0 to 15% below the measured edge of absorption, by our tests."], "values": {"surface_energy_J_per_m2": 1.17, "ionisation_energy_eV": 3.13, "electron_affinity_eV": -0.19, "ionisation_energy_hse06_eV": 3.77, "electron_affinity_hse06_eV": -0.52, "tensile_surface_stress_averaged_over_directions_N_per_m": 0.2, "outer_atoms_move_out_from_slab_middle_A": {"Ca": -0.17}}, "structure": {"cell": {"a": 5.913, "c": 7.303}, "sites": [["Ba", "1a", 0, 0, 0], ["Ba", "2d", "1/3", "2/3", 0.3271], ["Ca", "1b", 0, 0, 0.5], ["Nb", "2d", "1/3", "2/3", 0.8295], ["O", "3e", 0.5, 0, 0], ["O", "6i", 0.177, 0.823, 0.6867]], "relaxed_in": "r²SCAN", "starting_structure": "a calculated one from the Materials Project", "slab": {"atoms": 90, "thickness_A": 21.9, "surface_cell": {"a": 5.91, "b": 10.24, "gamma": 90.0}}}, "ground_state": {"method": "r²SCAN", "program": "dft", "energy_above_hull_meV_per_atom": 0, "magnetic_order": "none"}, "notes_on_the_results": {"notes": ["The slab's lowest empty level lies 0.9 eV below the crystal's conduction band. It isn't counted as a state of the face, since it is bound by under 0.7 eV, if at all, and so probably spreads into the vacuum."]}, "run_times": {"this_property": ["The learned potential PET-OMat, first guess at the structure, which DFT may not use (15 atoms): 8 s on 4 vCPUs (Intel Xeon).", "The learned potential PET-OMat, screening and relaxations of candidate slabs, 3 runs (at most 128 atoms): from 2.5 min (1 face) to 15 min (12 faces) on 16 vCPUs, summing to 21 min.", "r²SCAN relaxation in a fixed cell (60 atoms, 6 k-points, cell with vacuum, 7 steps): 2.1 min on 4 vCPUs (Intel Xeon 6975P-C).", "r²SCAN relaxation in a fixed cell, 5 runs (6 k-points, cell with vacuum): from 20 s (60 atoms, 8 steps) to 79 s (90 atoms, 9 steps) on 16 vCPUs, summing to 4.5 min.", "r²SCAN single point, 5 runs: from 9 s (15 atoms, 72 k-points) to 67 s (60 atoms, 3 k-points, cell with vacuum) on 4 vCPUs, summing to 3.4 min.", "r²SCAN single point, 7 runs (cell with vacuum): from 15 s (60 atoms, 8 k-points) to 68 s (90 atoms, 8 k-points) on 16 vCPUs, summing to 3.6 min.", "r²SCAN single point with band energies, 3 runs (90 atoms, cell with vacuum): from 74 s to 1.8 min (both of those: 8 k-points, bands at 18 k-points) on 16 vCPUs, summing to 4.3 min.", "r²SCAN single point with band energies (15 atoms, 36 k-points, bands at 1 k-point): 5 s on 4 vCPUs (AMD EPYC).", "HSE06 single point with band energies (15 atoms, 36 k-points, bands at 1 k-point): 15 s on 16 vCPUs (Intel Xeon).", "HSE06 single point, 3 runs (60 atoms, cell with vacuum): from 57 s (3 k-points) to 1.8 min (6 k-points) on 16 vCPUs (AMD EPYC), summing to 3.9 min.", "Together these used 10 vCPU-hours.", "These runs were for 3 cuts of its faces together."]}}